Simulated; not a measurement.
{"formula": "GaAlP2", "space_group": "I-42d", "property": "a calculation that gave no result", "of": {"calculation": "a search for hops in a learned potential", "settings": {"ion": "P", "by": "interstitial"}}, "method": {"name": "a search for hops in a learned potential, for the crystal as relaxed in r²SCAN", "program": "UPET 0.3.1, and the DFT code"}, "notes": ["The remaining notes are on the crystal's structure and ground state.", "The gap in r²SCAN is typically 20 to 30% too narrow, by our tests."], "structure": {"cell": {"a": 5.465, "c": 10.935}, "sites": [["Ga", "4a", 0, 0, 0], ["Al", "4b", 0, 0, 0.5], ["P", "8d", 0.2496, 0.25, 0.125]], "relaxed_in": "r²SCAN", "starting_structure": "a calculated one from the Alexandria database"}, "ground_state": {"method": "r²SCAN", "program": "dft", "energy_above_hull_meV_per_atom": 4, "magnetic_order": "none"}, "notes_on_the_results": {"notes": ["No barrier is given for interstitial P, since the learned potential PET-MAD lets the extra P bond to another, as a neutral atom would and an ion wouldn't, so it may have missed the ion's own hops. So DFT had no sound path to calculate. The search ran in the learned potential PET-MAD, in a supercell of 64 atoms that repeats every 10.9 Å, with the crystal's lattice held. The interstitial and its saddles were then relaxed again in a cell of 320 atoms (20.4 Å), whose energies are given. The potential has no notion of charge. The interstitial can rest in several forms. Form A is a pair of P atoms 2.12 Å apart that share one P site. Form B, which is 0.03 eV higher, is at (0.40, 0.29, 0.45), with 1 Ga at 2.21 Å, 2 Al at 2.82 to 2.88 Å and 2 P at 2.22 Å. Form C, which is as low, is at (0.10, 0.39, 0.35), with 1 Ga at 2.21 Å, 2 Al at 2.80 to 3.19 Å and 2 P at 2.22 Å. Form D, which is 0.26 eV higher, is a pair of P atoms 2.11 Å apart that share one P site. Energies are counted from the interstitial's lowest form. The interstitial's lowest hops are one from form A to form D, of 1.57 Å along ⟨110⟩, with its saddle at 0.43 eV; one from form B to form D, in which 2 atoms move together, by 1.22 and 1.05 Å, at 0.43 eV; one from form A to form B, in which 2 atoms move together, by 1.28 and 1.10 Å, at 0.43 eV; one from form A to form B, in which 2 atoms move together, by 1.73 and 1.10 Å, at 0.44 eV; one from form A to form C, in which 2 atoms move together, by 1.67 and 1.10 Å, at 0.45 eV. Of 22 candidate hops, 16 were followed to a saddle, and 7 of those proved to be several hops in a row. The search dropped 2 of the 22 beforehand, for lying over about 5 eV halfway or for sliding to another resting place. As the potential relaxes them, without DFT, the hops that it followed to a saddle cross the crystal in all three directions at 0.43 eV. That figure doesn't count as a value. Every barrier, place, length and energy here, but the perfect crystal's, comes from structures that the learned potential relaxed and DFT didn't. In the supercell the potential has 0.48 eV for the saddle that limits its own easiest path, and on the same structures, with no atom moved, a second potential, PET-OMat, has 0.30 eV."]}, "run_times": {"this_calculation": ["The learned potential PET-MAD, relaxations and nudged elastic bands for an interstitial's hops, then single points of the smaller cell in PET-OMat (65 atoms, at least 16 paths, minima and saddles relaxed again with 321 atoms): 2.3 h on 16 vCPUs (AMD EPYC)."]}}